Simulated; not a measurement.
{"formula": "Li2Cu2PuSe4", "space_group": "C2/m", "property": "orbital make-up of the electronic states", "method": {"name": "r²SCAN, with Löwdin's projections of the states", "program": "our DFT code", "known_error": "In our tests on 61 crystals, our DFT code and VASP agreed within 0.05 eV on a centre and 1 point on a share nine times in ten, but another choice of orbitals often changes a share by 10 to 60% of itself, and typically moves a centre by 0.1 eV, or by 0.3 for an early metal's d and 0.7 for a metal's p."}, "notes": ["Our DFT code projects the states on free atoms' orbitals, made orthogonal by Löwdin's method, and our own script averages over energy, so counts and shares are approximate.", "A shell's centre is the mean energy of the middle 80% of its filled states, over all its element's atoms, and its marks are the means around their 10% and 90% points. Its count includes its share of the bonds, so a formally empty shell has one too.", "Energies are from the Fermi level, and states are counted down to −12 eV, or −17 for Pu 6d and Se 4p. A shell may have gaps between its marks, so its centre is a mean and needn't be a level. Weight in a distant band can pull a mark far out, and the centre too.", "In reality the 5f states of Pu are much changed by spin–orbit coupling and by correlation, which are left out, so their figures are only a rough guide.", "Densities of states are of both spins, and are converged to about 5%, except beside narrow peaks and in dips. Those at the Fermi level are averaged over about 0.1 eV, so beside a steep edge they take in its tail.", "The rest of the states lies in shells that aren't named, such as most elements' outer s, or in no orbital, as between the atoms. Most metals' empty p shells aren't projected on, so their neighbours' counts and shares take in part of that weight.", "The d shell of Pu is wide enough to take in part of the neighbours' states, so its weight in the filled states and at the Fermi level can be too high.", "These states are calculated without spin–orbit coupling, which would split Se 4p.", "The remaining notes are on the crystal's structure and ground state.", "A partly filled 5f shell has several states in r²SCAN, and a calculation can end in one that is up to 0.1 eV per atom above the lowest, with another gap and another ranking of the magnetic orders.", "r²SCAN puts the filled 5f levels of plutonium too high and the empty ones too low, which can close a gap.", "The ground state's two gaps alone don't show whether spin–orbit coupling has inverted the bands.", "r²SCAN can give a metal moments that are too large, or that the real one lacks, and can choose the wrong order."], "caution": "The crystal's structure or ground state is in some doubt; see the notes after the results.", "structure": {"cell": {"a": 14.534, "b": 3.915, "c": 7.684, "beta": 121.15}, "sites": [["Li", "4i", 0.1387, 0, 0.5492], ["Cu", "4i", 0.3173, 0, 0.0142], ["Pu", "2a", 0, 0, 0], ["Se", "4i", 0.2283, 0, 0.2182], ["Se", "4i", 0.4923, 0, 0.7264]], "relaxed_in": "r²SCAN", "starting_structure": "a calculated one from the Alexandria database"}, "values": {"filled_shells": {"Cu 3d": {"electrons_per_atom": 9.7, "centre_eV": -2.3, "lower_mark_eV": -3.8, "upper_mark_eV": -1.0}, "Pu 6d": {"electrons_per_atom": 2.5, "centre_eV": null, "lower_mark_eV": null, "upper_mark_eV": -1.4}, "Pu 5f": {"electrons_per_atom": 5.1, "centre_eV": -1.64, "lower_mark_eV": -2.7, "upper_mark_eV": -0.8}, "Se 4p": {"electrons_per_atom": 4.7, "centre_eV": -3.05, "lower_mark_eV": -4.8, "upper_mark_eV": -0.9}}, "states_at_the_fermi_level_per_eV_per_atom": 0.31, "mean_states_per_eV_per_atom_in_ranges_from_the_fermi_level": {"−1.5 to 0 eV": 0.76, "−0.3 to 0 eV": 0.15, "0 to 0.3 eV": 0.61, "0 to 1.5 eV": 0.22}, "shares_at_the_fermi_level_percent": {"Pu 5f": 77, "Se 4p": 14, "Cu 3d": 7, "Pu 6d": 1, "the rest": 1}, "states_at_the_fermi_level_per_eV_per_atom_of_its_element": {"Cu 3d": 0.097, "Pu 6d": 0.026, "Pu 5f": 2.12, "Se 4p": 0.098}}, "ground_state": {"method": "r²SCAN", "program": "our DFT code", "energy_above_hull_meV_per_atom": 21, "magnetic_order": "antiferromagnetic"}, "notes_on_the_results": {"notes": ["Part of Pu 6d lies far down, among the s bands, which pull its lower mark down to −13.2 eV, and can pull its centre too, which comes out at −4.80 eV, so neither is given as a value.", "Within 1.5 eV of the Fermi level the density of states, per eV and atom and averaged over about 0.1 eV, is highest (1.29) at the lower end of that range. Unaveraged, it is under 0.002, as in a gap or a very light band, from about +0.89 to +1.44 eV.", "The remaining notes are on the crystal's structure and ground state.", "The ground state's moments on plutonium are the spins alone, without the orbital moments that spin–orbit coupling brings. The real moments on plutonium, and their order, may be quite different, or they may vanish."]}, "run_times": {"this_property": ["Our DFT code, r²SCAN single point with density of states (18 atoms, 10×10×10 k-mesh, 18×18×18 k-mesh for the density of states, spin-polarised): 21 min on 16 vCPUs (Intel Xeon)."]}}